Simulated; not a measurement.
{"formula": "CaLa2In", "space_group": "P4/mmm", "property": "orbital make-up of the electronic states", "method": {"name": "r²SCAN, with Löwdin's projections of the states", "program": "our DFT code", "known_error": "In our tests on 61 crystals, our DFT code and VASP agreed within 0.05 eV on a centre and 1 point on a share nine times in ten, but another choice of orbitals often changes a share by 10 to 60% of itself, and typically moves a centre by 0.1 eV, or by 0.3 for an early metal's d and 0.7 for a metal's p."}, "notes": ["Our DFT code projects the states on free atoms' orbitals, made orthogonal by Löwdin's method, and our own script averages over energy, so counts and shares are approximate.", "A shell's centre is the mean energy of the middle 80% of its filled states, over all its element's atoms, and its marks are the means around their 10% and 90% points. Its count includes its share of the bonds, so a formally empty shell has one too.", "Energies are from the Fermi level, and states are counted down to −12 eV, or −17 for La 5d, In 5s and In 5p. A shell may have gaps between its marks, so its centre is a mean and needn't be a level. Weight in a distant band can pull a mark far out, and the centre too.", "Densities of states are of both spins, and are converged to about 5%, except beside narrow peaks and in dips. Those at the Fermi level are averaged over about 0.1 eV, so beside a steep edge they take in its tail.", "The rest of the states lies in shells that aren't named, such as most elements' outer s, or in no orbital, as between the atoms. Most metals' empty p shells aren't projected on, so their neighbours' counts and shares take in part of that weight.", "The empty d shell of Ca is projected on for the shares, and not for the counts.", "The d shells of Ca and La are wide enough to take in part of the neighbours' states, so their weight in the filled states and at the Fermi level can be too high.", "The f shell of La is empty in the free atom, so its count is mixed in from other states, and its weight in the filled states and at the Fermi level depends much on the projection.", "These states are calculated without spin–orbit coupling, which would split In 5p."], "values": {"filled_shells": {"La 5d": {"electrons_per_atom": 2.4, "centre_eV": -1.02, "lower_mark_eV": -3.1, "upper_mark_eV": -0.2}, "La 4f": {"electrons_per_atom": 0.1, "centre_eV": -0.68, "lower_mark_eV": -2.0, "upper_mark_eV": -0.1}, "In 5s": {"electrons_per_atom": 1.3, "centre_eV": -5.14, "lower_mark_eV": -5.5, "upper_mark_eV": -4.2}, "In 5p": {"electrons_per_atom": 2.6, "centre_eV": -1.15, "lower_mark_eV": -2.2, "upper_mark_eV": -0.4}}, "states_at_the_fermi_level_per_eV_per_atom": 0.87, "mean_states_per_eV_per_atom_in_ranges_from_the_fermi_level": {"−1.5 to 0 eV": 1.09, "−0.3 to 0 eV": 0.93, "0 to 0.3 eV": 0.92, "0 to 1.5 eV": 1.27}, "shares_at_the_fermi_level_percent": {"La 5d": 70, "Ca 3d": 10, "In 5p": 9, "La 4f": 5, "the rest": 6}, "states_at_the_fermi_level_per_eV_per_atom_of_its_element": {"Ca 3d": 0.33, "La 5d": 1.22, "La 4f": 0.079, "In 5s": 0.006, "In 5p": 0.32}}, "structure": {"cell": {"a": 5.102, "c": 5.073}, "sites": [["Ca", "1a", 0, 0, 0], ["La", "2e", 0, 0.5, 0.5], ["In", "1c", 0.5, 0.5, 0]], "relaxed_in": "r²SCAN", "starting_structure": "a calculated one from the Alexandria database"}, "ground_state": {"method": "r²SCAN", "program": "our DFT code", "energy_above_hull_meV_per_atom": 94, "magnetic_order": "none"}, "notes_on_the_results": {"notes": ["Within 1.5 eV of the Fermi level the density of states, per eV and atom and averaged over about 0.1 eV, is highest (1.93) at the upper end of that range. Within 1.5 eV of the Fermi level it is lowest (0.45) at the lower end of that range."]}, "run_times": {"this_property": ["Our DFT code, r²SCAN single point with density of states, 2 runs (4 atoms, 7×7×7 k-mesh, 13×13×13 k-mesh for the density of states): 38 s each on 4 vCPUs (Intel Xeon).", "Of these, the runs added for the analysis of the shells (methods run: r²SCAN) used 2.5 vCPU-minutes.", "Of these, the runs added for the analysis of the Fermi level (methods run: r²SCAN) used 2.5 vCPU-minutes.", "A calculation may also rest on runs that weren't added for it."]}}